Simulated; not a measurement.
{"formula": "MgInAlS4", "space_group": "I-4", "property": "electric field gradients and quadrupole couplings", "method": {"name": "r²SCAN", "program": "dft", "known_error": "In our tests on 74 crystals, 83 quadrupole couplings of various elements lay typically 10% from the measured ones, and within 25% four times in five, though small ones can be far off."}, "notes": ["The gradients are for atoms at rest. Vzz is the tensor's principal value of largest size. A coupling is the size of eQVzz/h, for the isotope's tabulated quadrupole moment Q (Stone, IAEA, INDC(NDS)-0833, 2021).", "Spin–orbit coupling is left out, which can move the gradients at and beside In. In our tests it moved some heavy elements' by next to nothing, and Bi's in Bi₂Se₃ by over half.", "The remaining notes are on the crystal's structure and ground state.", "The gap in r²SCAN is typically 20 to 30% too narrow, by our tests."], "caution": "Some of these results are doubtful; see the notes after them.", "structure": {"cell": {"a": 5.716, "c": 10.312}, "sites": [["Mg", "2a", 0, 0, 0], ["In", "2b", 0, 0, 0.5], ["Al", "2c", 0, 0.5, 0.25], ["S", "8g", 0.2371, 0.2599, 0.1368]], "relaxed_in": "r²SCAN", "starting_structure": "a calculated one, made by putting other elements into a structure from the Materials Project or the Crystallography Open Database and relaxing it with the learned potential PET-OMat"}, "values": {"sites": {"Mg": {"Vzz_1e21_V_per_m2": 0.32, "asymmetry": 0.0, "isotope": "25Mg", "quadrupole_coupling_size_MHz": 1.55, "highest_NQR_line_MHz": 0.464}, "In": {"Vzz_1e21_V_per_m2": 1.51, "asymmetry": 0.0, "isotope": "115In", "quadrupole_coupling_size_MHz": 28.2, "highest_NQR_line_MHz": 4.7}, "Al": {"Vzz_1e21_V_per_m2": 0.4, "asymmetry": 0.0, "Vzz_axis": "along c", "isotope": "27Al", "quadrupole_coupling_size_MHz": 1.42, "highest_NQR_line_MHz": 0.425}, "S": {"Vzz_1e21_V_per_m2": -8.14, "asymmetry": 0.95, "isotope": "33S", "quadrupole_coupling_size_MHz": 13.7, "highest_NQR_line_MHz": 7.78}}}, "ground_state": {"method": "r²SCAN", "program": "dft", "energy_above_hull_meV_per_atom": 15, "magnetic_order": "none"}, "notes_on_the_results": {"notes": ["By Löwdin's projections, Al's p orbital along the axis of Vzz holds 0.55 electrons, and the two across it 0.54 each on average. These counts move charge from anions to cations, so they compare only between sites with like neighbours, and to about 0.03 electron. In our tests an imbalance of under 0.2 electron followed the gradient poorly.", "Where the asymmetry is near 1, Vzz's sign and axis say little."]}, "run_times": {"this_property": ["r²SCAN single point with electric field gradients (7 atoms, 245 k-points): 8 s on 4 vCPUs (AMD EPYC).", "r²SCAN single point (7 atoms, 245 k-points): 9 s on 4 vCPUs (AMD EPYC).", "Together these used 68 vCPU-seconds."]}}